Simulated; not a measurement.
{"series": "Crystals of M(C9H12)(acac)2 (C9H12 is C1=CC2CC=CC(C1)C2; acac is CC(=O)C=C(C)[O-])", "what_changes": "the metal M, or the crystal's form", "about": "These values are gathered from the members' own records, and the series may have further members that aren't given here. A pair of members is compared in the methods that have both. The methods disagree on it if two put it in opposite orders, each by more than any stated margin, and it's otherwise too close to tell if one is within that margin. Signs are counted likewise. A percentage is null where the mean size is within the margin. Agreement between methods doesn't show that they're right.", "quantities": [{"quantity": "the static energy of sublimation, in kJ/mol", "methods_and_checks": ["Plane-wave PAW DFT in VASP 6.6.1, at 520 eV, without spin–orbit coupling. rev-vdW-DF2 relaxed the crystal, with its cell and in its starting symmetry unless a mode at Γ proved clearly unstable, and the free molecule. r²SCAN-D4, r²SCAN+rVV10 and, in all but the dearest crystals, PBE0-D4 are single points on those structures. The compound is taken to stay this crystal and to evaporate whole: melting, other crystal forms, the loss of a ligand and decomposition weren't calculated, so a value doesn't show that it can be sublimed. In a check against measurements, rev-vdW-DF2 met our marks for enthalpies and temperatures, but missed our mark for changes between like compounds. They're mostly halides, carbonyls, cyclopentadienyls and β-diketonates, with no amide or alkoxide. Some vibrations, single points and gases' shapes were redone after its first scores. On 69 measured crystals the enthalpy's mean error was 13% in rev-vdW-DF2, 13% in r²SCAN-D4, 19% in r²SCAN+rVV10 and 11% in PBE0-D4, with biases of +8%, +3%, +17% and +3%. Part of that is the measurements', as two of one compound differ by 13% on average, in the 39 that have several. In rev-vdW-DF2 the change between 92 like pairs was off by 14 kJ/mol (81% of its mean size), with the right sign in 40 of the 53 changes of 10 kJ/mol or more. On 29, the kelvins at which a measured pressure is reached were off by 8%, 12%, 8% and 12%, in that order of methods, and the pressures by a mean 1.0, 1.6, 1.0 and 1.7 powers of ten. For the 16 metal-organics, hypothetical packings included, log10 of the calculated pressure over the measured one averaged +1.2, +1.9, +0.1 and +2.4, and 9 M(acac)3's entropies of sublimation were 12 to 20% too high, which r²SCAN+rVV10's high enthalpies offset. Hypothetical packings were off by 24% in 25 enthalpies and 15% in 6 temperatures, in rev-vdW-DF2. The worst temperature, ZrBr4's, was off by -44%."], "members": [{"member": "Ru(C9H12)(acac)2 in P-1, COD 1512069", "rev-vdW-DF2": 136.9, "r²SCAN-D4": 122.5, "r²SCAN+rVV10": 141.7, "PBE0-D4": 118.8}, {"member": "Os(C9H12)(acac)2 in P-1, hypothetical, packed as its analogue in COD 1512069", "note": "One k-point may be too few for the crystal's vibrations (its gap is 1.8 eV, and their cell has forces of up to 0.05 eV/Å), so the entropy and its lowest modes are less sure.", "rev-vdW-DF2": 138.3, "r²SCAN-D4": 124.2, "r²SCAN+rVV10": 143.1, "PBE0-D4": 121.8}], "agreement": {"margin": 2.0, "all methods": {"on_each_member's_sign": {"agree": 2, "disagree": 0}, "on_each_pair's_order": {"agree": 0, "disagree": 0, "too_close_to_tell": 1}}, "r²SCAN-D4 against rev-vdW-DF2": {"on_each_member's_sign": {"agree": 2, "disagree": 0}, "on_each_pair's_order": {"agree": 0, "disagree": 0, "too_close_to_tell": 1}, "mean_difference": -14.3, "mean_absolute_difference_as_percent_of_the_mean_size": 10.4, "mean_absolute_difference_in_changes_between_members_as_percent_of_their_mean_size": null}, "r²SCAN+rVV10 against rev-vdW-DF2": {"on_each_member's_sign": {"agree": 2, "disagree": 0}, "on_each_pair's_order": {"agree": 0, "disagree": 0, "too_close_to_tell": 1}, "mean_difference": 4.8, "mean_absolute_difference_as_percent_of_the_mean_size": 3.5, "mean_absolute_difference_in_changes_between_members_as_percent_of_their_mean_size": null}, "PBE0-D4 against rev-vdW-DF2": {"on_each_member's_sign": {"agree": 2, "disagree": 0}, "on_each_pair's_order": {"agree": 0, "disagree": 0, "too_close_to_tell": 1}, "mean_difference": -17.3, "mean_absolute_difference_as_percent_of_the_mean_size": 12.6, "mean_absolute_difference_in_changes_between_members_as_percent_of_their_mean_size": null}}}]}